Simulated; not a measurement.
{"formula": "PdAg5Au4", "space_group": "P4/mmm", "property": "electric field gradients and quadrupole couplings", "method": {"name": "r²SCAN", "program": "our DFT code", "known_error": "These runs use's own PAW data, which differ from the ground state's."}, "notes": ["The gradients are for atoms at rest. Vzz is the tensor's principal value of largest size. A coupling is the size of eQVzz/h, for the isotope's tabulated quadrupole moment Q (Stone, IAEA, INDC(NDS)-0833, 2021). A site's number counts its element's sites in the structure's order.", "Spin–orbit coupling is left out, which can move the gradients at and beside Au. In our tests it moved some heavy elements' by next to nothing, and Bi's in Bi₂Se₃ by over half."], "caution": "Some of these results are doubtful; see the notes after them.", "values": {"sites": {"Pd": {"Vzz_1e21_V_per_m2": 0.84, "asymmetry": 0.0, "isotope": "105Pd", "quadrupole_coupling_size_MHz": 13.4, "highest_NQR_line_MHz": 4.01}, "Ag1": {"Vzz_1e21_V_per_m2": -2.38, "asymmetry": 0.0}, "Ag2": {"Vzz_1e21_V_per_m2": -1.82, "asymmetry": 0.0}, "Ag3": {"Vzz_1e21_V_per_m2": -2.41, "asymmetry": 0.0}, "Au1": {"Vzz_1e21_V_per_m2": 5.53, "asymmetry": 0.0, "Vzz_axis": "along c", "isotope": "197Au", "quadrupole_coupling_size_MHz": 73.1, "highest_NQR_line_MHz": 36.6}, "Au2": {"Vzz_1e21_V_per_m2": 5.73, "asymmetry": 0.0, "Vzz_axis": "along c", "isotope": "197Au", "quadrupole_coupling_size_MHz": 75.7, "highest_NQR_line_MHz": 37.9}}}, "structure": {"cell": {"a": 2.889, "c": 20.464}, "sites": [["Pd", "1a", 0, 0, 0], ["Ag", "1d", 0.5, 0.5, 0.5], ["Ag", "2h", 0.5, 0.5, 0.0944], ["Ag", "2h", 0.5, 0.5, 0.2969], ["Au", "2g", 0, 0, 0.1955], ["Au", "2g", 0, 0, 0.3984]], "relaxed_in": "r²SCAN", "starting_structure": "a calculated one from the Alexandria database"}, "ground_state": {"method": "r²SCAN", "program": "our DFT code", "energy_above_hull_meV_per_atom": 18, "magnetic_order": "none"}, "notes_on_the_results": {"notes": ["By Löwdin's projections in our DFT code, Au1's d orbitals hold 9.79 electrons, and dxy + dx²−y² − (dxz + dyz)/2 − dz² is −0.01, with z along the axis of Vzz; Au2's d orbitals hold 9.79 electrons, and dxy + dx²−y² − (dxz + dyz)/2 − dz² is −0.01, with z along the axis of Vzz. These counts move charge from anions to cations, so they compare only between sites with like neighbours, and to about 0.03 electron. A positive imbalance makes Vzz more positive, but uneven p orbitals, which aren't counted, often outweigh it.", "The gradient at Pd is what is left of large parts that cancel. In our repeats of gradients over 0.3 × 10²¹ V/m² that passed our other checks, our DFT code's and VASP's sizes differed by over a quarter at 3 of 36 sites of Pd.", "The gradient at Au1 and Au2 is less sure than the known error says. Those of linear gold(I) were 11 to 38% too small, and those of square-planar gold(III) up to 1.9 mm/s off, most of all where the measured one is near zero.", "At Pd, Ag1, Ag2 and Ag3, a coarser mesh of k-points may change the gradient by up to a quarter, or by 0.04 × 10²¹ V/m² where it is small."]}, "run_times": {"this_property": ["Our DFT code, r²SCAN single point with electric field gradients (10 atoms, 2,352 k-points): 74 s on 4 vCPUs (Intel Xeon).", "Our DFT code, r²SCAN single point with electric field gradients on a coarser k-mesh as a check (10 atoms, 1,156 k-points): 64 s on 4 vCPUs (Intel Xeon).", "Our DFT code, r²SCAN single point (10 atoms, 576 k-points): 33 s on 4 vCPUs (AMD EPYC).", "Together these used 11 vCPU-minutes."]}}